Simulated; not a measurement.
{"formula": "MgHgSi2As4", "space_group": "I-4", "property": "piezoelectric response", "method": {"name": "r²SCAN, from the Berry phases and stresses of strained cells, the Born charges and the vibrations at Γ, at 0 K", "program": "dft", "known_error": "In our tests of r²SCAN on three crystals like wurtzite, d₃₃ was 2 to 20% from the measured one, and a soft crystal's coefficients, or those whose electrons' and atoms' parts largely cancel, can be much further off."}, "notes": ["The coefficients are the independent ones of one domain, in Voigt's notation, with x along a and y in the plane of a and b. e is for a held strain, and d for a free crystal.", "The values leave out spin–orbit coupling."], "caution": "Some of these results are doubtful; see the notes after them.", "values": {"largest_longitudinal_e_C_per_m2": 0.09, "largest_longitudinal_d_pC_per_N": 1.1, "largest_shear_d_pC_per_N": 3.8, "size_of_hydrostatic_d_pC_per_N": 0.0, "largest_longitudinal_g_mV_m_per_N": 8.6, "largest_thickness_coupling_k2_percent": 0.1, "largest_shear_thickness_coupling_k2_percent": 0.4, "largest_clamped_film_e31f_C_per_m2": 0.2, "largest_harvesting_figure_GPa": 0.3, "e_C_per_m2": {"e14": 0.16, "e15": 0.03, "e31": 0.08, "e36": -0.11}, "d_pC_per_N": {"d14": 3.4, "d15": 0.6, "d31": 1.4, "d36": -2.5}, "elastic_constants_GPa": {"C11": 102, "C12": 49.7, "C13": 53.9, "C33": 86.7, "C44": 45.7, "C66": 42.2, "C16": -1.8}}, "structure": {"cell": {"a": 5.901, "c": 10.878}, "sites": [["Mg", "2a", 0, 0, 0], ["Hg", "2c", 0, 0.5, 0.25], ["Si", "2b", 0, 0, 0.5], ["Si", "2d", 0, 0.5, 0.75], ["As", "8g", 0.2115, 0.2543, 0.6225]], "relaxed_in": "r²SCAN", "starting_structure": "a calculated one from the Open Quantum Materials Database"}, "ground_state": {"method": "r²SCAN", "program": "dft", "energy_above_hull_meV_per_atom": 17, "magnetic_order": "none"}, "notes_on_the_results": {"notes": ["The longitudinal e is largest in size along (x, y, z) = (0.72, 0.39, 0.58), at +0.09 C/m². Of that, −0.59 comes from the electrons with the atoms held, and +0.68 from the atoms' shifts.", "A plate's most nearly longitudinal thickness vibration has a coupling k² of up to 0.1%, with the plate's normal along (x, y, z) = (0.76, 0.38, 0.54). Along it, the static permittivity with the cell held is 15.0, and the stiffness against stretching is 123 GPa. A shear thickness vibration's k² is up to 0.4%, with the normal along (x, y, z) = (0.77, 0.64, 0.00). Its motion is along (x, y, z) = (0.00, 0.00, 1.00), with an e of 0.16 C/m² in size and a stiffness at zero field of 45.7 GPa. The static permittivity along that normal is 15.3.", "In a film that its substrate holds in the plane, the transverse coefficient e₃₁,f, which is the charge on its faces for a stretch in the plane, is up to 0.20 C/m² in size, with the film's normal along (x, y, z) = (−0.19, 0.73, 0.66). With that normal, e₃₁,f is +0.20 C/m² for a stretch along (x, y, z) = (0.75, −0.32, 0.57), against −0.07 for one across that. Of the +0.20, −0.19 comes from the electrons with the atoms held, and +0.39 from the atoms' shifts, to which the vibration at 388 cm⁻¹ (79% Si and 20% As, by kinetic energy) gives +0.26. The harvesting figure e₃₁,f²/ε is up to 0.3 GPa, with the normal along (x, y, z) = (−0.20, 0.71, 0.68), where the film's relative permittivity is 14.7.", "In size, the largest longitudinal d is 1.1 pC/N, along (x, y, z) = (0.75, 0.33, 0.58). The largest voltage coefficient g of a plate with electrodes on its faces, which is d over the free crystal's permittivity, both along its normal, is 8.6 mV m/N, along (x, y, z) = (0.74, 0.32, 0.59). The largest shear coefficient of any cut is 3.8 pC/N in size, with the field along c, and the shear in the plane normal to the field. The crystal isn't polar, so an equal pressure on all sides gives no polarisation.", "The electrons' and the atoms' parts largely cancel, so e and the figures that follow from it are rough.", "The remaining notes are on the crystal's structure and ground state.", "Without spin–orbit coupling, a narrow gap in r²SCAN of a compound of Sb, Te, Hg or Tl can be too wide as well as too narrow."]}, "run_times": {"this_property": ["r²SCAN DFPT Γ-point phonons, permittivity and Born charges with their ground state (8 atoms, 128 k-points, 9×9×9 k-mesh for the density and further k-points of its own for the field's response): 1.9 min on 16 vCPUs (AMD EPYC).", "r²SCAN single point with Berry-phase polarisation, 3 runs (8 atoms, 6×6×6 k-mesh): 32 s to 2.2 min each on 4 vCPUs, summing to 3.6 min.", "r²SCAN single point with Berry-phase polarisation, 2 runs (8 atoms, 6×6×6 k-mesh): 25 to 43 s each on 16 vCPUs (AMD EPYC).", "Together these used 63 vCPU-minutes."]}}